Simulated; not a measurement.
{"formula": "LiTaO3", "space_group": "P4mm", "property": "orbital make-up of the electronic states", "method": {"name": "r²SCAN, with Löwdin's projections of the states", "program": "our DFT code", "known_error": "In our tests on 61 crystals, our DFT code and VASP agreed within 0.05 eV on a centre and 1 point on a share nine times in ten, but another choice of orbitals often changes a share by 10 to 60% of itself, and typically moves a centre by 0.1 eV, or by 0.3 for an early metal's d and 0.7 for a metal's p."}, "notes": ["Our DFT code projects the states on free atoms' orbitals, made orthogonal by Löwdin's method, and our own script averages over energy, so counts and shares are approximate.", "A shell's centre is the mean energy of the middle 80% of its filled states, over all its element's atoms, and its marks are the means around their 10% and 90% points. Its count includes its share of the bonds, so a formally empty shell has one too.", "What a shell has below the lowest energy that is counted, as in the 2s bands of N, O and F, is left out, so its count can be short.", "Energies are from the valence-band top, and states are counted down to −12 eV. A shell may have gaps between its marks, so its centre is a mean and needn't be a level. Weight in a distant band can pull a mark far out, and the centre too.", "The shares of the highest filled and the lowest empty state are means over any states that are degenerate with them. Those within 0.3 eV can differ, since a flatter band nearby can outweigh that state.", "The rest of the states lies in shells that aren't named, such as most elements' outer s, or in no orbital, as between the atoms. Most metals' empty p shells aren't projected on, so their neighbours' counts and shares take in part of that weight.", "These states are calculated without spin–orbit coupling, which would split Ta 5d.", "The remaining notes are on the crystal's structure and ground state.", "The gap in r²SCAN is typically 20 to 30% too narrow, by our tests."], "structure": {"cell": {"a": 3.916, "c": 4.022}, "sites": [["Li", "1a", 0, 0, 0], ["Ta", "1b", 0.5, 0.5, 0.2644], ["O", "1b", 0.5, 0.5, 0.7168], ["O", "2c", 0.5, 0, 0.1911]], "relaxed_in": "r²SCAN", "starting_structure": "a calculated one from the Open Quantum Materials Database"}, "values": {"filled_shells": {"Ta 5d": {"electrons_per_atom": 2.4, "centre_eV": -3.89, "lower_mark_eV": -5.3, "upper_mark_eV": -1.9}, "O 2p": {"electrons_per_atom": 5.0, "centre_eV": -2.51, "lower_mark_eV": -4.9, "upper_mark_eV": -0.8}}, "shares_within_0.3_eV_of_the_valence_band_top_percent": {"O 2p": 98, "Ta 5d": 1, "the rest": 1}, "shares_within_0.3_eV_of_the_conduction_band_bottom_percent": {"Ta 5d": 96, "O 2p": 3, "the rest": 1}, "shares_of_the_highest_filled_state_percent": {"O 2p": 99, "the rest": 1}, "shares_of_the_lowest_empty_state_percent": {"Ta 5d": 100}}, "ground_state": {"method": "r²SCAN", "program": "our DFT code", "energy_above_hull_meV_per_atom": 93, "magnetic_order": "none"}, "notes_on_the_results": {"notes": ["The remaining notes are on the crystal's structure and ground state.", "The crystal lies 93 meV per atom above another structure of this formula, a measured one (COD 2101846) in space group R3c."]}, "run_times": {"this_property": ["Our DFT code, r²SCAN single point with density of states (5 atoms, 294 k-points, 14×14×14 k-mesh for the density of states): 18 s on 4 vCPUs (AMD EPYC)."]}}